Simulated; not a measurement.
{"formula": "Sc4CNSe2", "space_group": "P2/m", "property": "relaxed structure and formation energy", "method": {"name": "r²SCAN", "program": "dft", "known_error": "On compounds other than oxides and halides in our tests, it missed measured formation enthalpies by 0.06 eV per atom and volumes by 1.6% on average. Its competing phases and elements may have used any of our builds. Put on one zero, their energies agreed within 0.13 meV per atom in nine of ten, but about one magnetic run in fifty ended in another state."}, "notes": ["A learned potential took the relaxation's first steps, and DFT finished it. No distortion of lower symmetry was looked for, except any that an order of spins or orbitals brings, so the crystal may be unstable against one.", "The hull is built from a list of measured and predicted phases of these elements, in the same method. Most of those were relaxed by a learned potential and then loosely by DFT, which in a few left the potential's cell as it was.", "In our tests the cohesive energies of 22 transition metals missed by 0.4 eV per atom on average, and a compound carries its elements' errors in proportion.", "The states at the Fermi level are averaged over about 0.1 eV.", "A label such as Sc1 counts that element's sites, in the structure's order.", "Our list of phases has no other structure of this formula, so none was compared."], "structure": {"cell": {"a": 6.003, "b": 3.468, "c": 6.4, "beta": 108.22}, "sites": [["Sc", "2m", 0.2668, 0, 0.805], ["Sc", "2n", 0.2315, 0.5, 0.1977], ["C", "1a", 0, 0, 0], ["N", "1e", 0.5, 0.5, 0], ["Se", "1f", 0, 0.5, 0.5], ["Se", "1g", 0.5, 0, 0.5]], "relaxed_in": "r²SCAN", "before_relaxation": {"source": "a calculated one from the Alexandria database", "space_group": "P2/m", "cell": {"a": 6.018, "b": 3.476, "c": 6.43, "beta": 108.18}, "sites": [["Sc", "2m", 0.2671, 0, 0.8054], ["Sc", "2n", 0.2314, 0.5, 0.1975], ["C", "1a", 0, 0, 0], ["N", "1e", 0.5, 0.5, 0], ["Se", "1f", 0, 0.5, 0.5], ["Se", "1g", 0.5, 0, 0.5]]}}, "values": {"formation_energy_eV_per_atom": -1.662, "energy_above_hull_meV_per_atom": 45, "cohesive_energy_eV_per_atom": 5.86, "band_gap_eV": 0.0, "states_at_fermi_level_per_eV_per_atom": 0.29, "unenhanced_sommerfeld_coefficient_mJ_per_K2_per_mol_of_atoms": 0.69, "density_g_per_cm3": 4.77, "volume_Å3_per_atom": 15.82, "magnetic_order": "none", "dimensions_of_bonding": 3, "is_polar": false, "nearest_neighbours_Å": {"Sc–C": 2.32, "Sc–N": 2.33, "Sc–Se": 2.71}, "neighbours": {"Sc1": "1 C at 2.32 Å, 2 N at 2.33 Å, 3 Se at 2.73 Å and 9 Sc at 3.11 to 3.48 Å [ScCN₂Se₃ octahedron, angles 79 to 96°]", "Sc2": "2 C at 2.33 Å, 1 N at 2.34 Å, 3 Se (1 at 2.71 and 2 at 2.72 Å) and 9 Sc at 3.11 to 3.48 Å [ScC₂NSe₃ octahedron, angles 79 to 96°]", "C": "6 Sc (2 at 2.32 and 4 at 2.33 Å)", "N": "6 Sc (4 at 2.33 and 2 at 2.34 Å)", "Se1": "6 Sc (2 at 2.71 and 4 at 2.73 Å)", "Se2": "6 Sc (4 at 2.72 and 2 at 2.73 Å)"}, "lowest_mixture_of_other_formulas": [{"formula": "Sc6CSe5", "space_group": "C2/m", "share_of_atoms": 0.375, "formation_energy_eV_per_atom": -1.71, "structure_is_by_analogy": true}, {"formula": "Sc2CSe", "space_group": "P6_3/mmc", "share_of_atoms": 0.375, "formation_energy_eV_per_atom": -1.387, "structure_is_from": "OQMD"}, {"formula": "ScN", "space_group": "Fm-3m", "share_of_atoms": 0.25, "formation_energy_eV_per_atom": -2.18, "structure_is_from": "the Materials Project"}], "energy_above_that_mixture_meV_per_atom": 45}, "notes_on_the_results": {"notes": ["Through its 1 C, 2 N and 3 Se, Sc1 shares edges with 12 Sc, and corners with 6 Sc (Sc–C/N/Se–Sc 180°). Through its 2 C, 1 N and 3 Se, Sc2 shares edges with 12 Sc, and corners with 6 Sc (Sc–C/N/Se–Sc 180°).", "The formation energy is relative to hcp Sc (ferromagnetic in r²SCAN, unlike the real metal; the moments lower that metal by about 40 meV per Sc atom), graphite, N₂ molecules and trigonal Se.", "No lower state came from starting with parallel spins."]}, "run_times": {"relaxation_and_ground_state": ["The learned potential PET-MAD, first guess at the structure, which DFT may not use (8 atoms): 13 s on 4 vCPUs (AMD EPYC).", "r²SCAN single point, 4 runs (8 atoms): from 15 s (250 k-points, light settings) to 28 s (250 k-points, spin-polarised, light settings) on 4 vCPUs (Intel Xeon), summing to 86 s.", "r²SCAN single point (8 atoms, 686 k-points): 7 s on 16 vCPUs (AMD EPYC).", "r²SCAN relaxation (8 atoms, 300 k-points, 5 steps): 8 s on 16 vCPUs (AMD EPYC).", "r²SCAN single point with band energies (8 atoms, 360 k-points, bands at 487 k-points): 11 s on 16 vCPUs (Intel Xeon).", "Together these used 14 vCPU-minutes."]}}